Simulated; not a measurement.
{"formula": "RhAl", "space_group": "Pm-3m", "property": "an error bar on a formation energy", "method": {"name": "BEEF-vdW's ensemble, starting from the crystal as relaxed in r²SCAN", "program": "VASP 6.6.1", "settings": {"compare": "elements"}, "run_in": "BEEF-vdW", "as_run": ["Energies in BEEF-vdW, by VASP. Each spread is one standard deviation over its ensemble of functionals, with the structures and densities held.", "The crystal was relaxed again in BEEF-vdW, without spin, as its ground state had no moments, and its volume grew by 3.2%."], "by_quantity": ["formation energy: BEEF-vdW, with its ensemble's spread"], "in_general": "The crystal, its elements and competing phases are relaxed in BEEF-vdW, which has an ensemble of variants (Wellendorff et al., 2012). All variants are GGAs with the same dispersion, so their spread misses shared errors. Of our 124 nonmagnetic compounds, 65% had a measured enthalpy within one spread. BEEF-vdW's formation enthalpies averaged 0.18 eV per atom too shallow for insulators, 0.12 for carbides, nitrides and borides, and about right for intermetallics. VASP gives the energies, their parts, forces and stresses, and ASE makes the ensemble's members from the parts. Our own scripts step the structures to their minima, take differences between phases, and work out the members' spread and shares."}, "notes": ["Energies in BEEF-vdW, by VASP. Each spread is one standard deviation over its ensemble of functionals, with the structures and densities held.", "It wasn't set against any competing phase."], "structure": {"cell": {"a": 2.978}, "sites": [["Rh", "1a", 0, 0, 0], ["Al", "1b", 0.5, 0.5, 0.5]], "relaxed_in": "r²SCAN", "starting_structure": "a calculated one from the Materials Project"}, "values": {"formation_energy_in_BEEF-vdW_in_eV_per_atom": -1.084, "spread_of_the_formation_energy_over_BEEF-vdW's_ensemble_in_eV_per_atom": 0.077}, "notes_on_the_results": {"notes": ["The crystal was relaxed again in BEEF-vdW, without spin, as its ground state had no moments, and its volume grew by 3.2%.", "Formation energy: −1.084 eV per atom, with a spread of 0.077, from fcc Rh (space group Fm-3m) and fcc Al (space group Fm-3m)."], "on_the_method": {"uncertainty_of_the_calculation": {"formation energy": "0.08 eV per atom"}}}, "run_times": {"this_calculation": ["VASP, BEEF-vdW single point (2 atoms, 256 k-points, light settings): 15 s on 16 vCPUs (Intel Xeon).", "The learned potential PET-OMat, finite-difference Hessian to precondition DFT's relaxation, 2 runs (2 atoms): 9 to 11 s each on 4 vCPUs (AMD EPYC).", "VASP, BEEF-vdW relaxation, 2 runs (2 atoms, 3 steps): 46 s (2,048 k-points) and 62 s (4,000 k-points) on 16 vCPUs.", "VASP, BEEF-vdW single point with its error ensemble, 3 runs: from 16 s (1 atom, 19×19×19 k-mesh) to 28 s (1 atom, 20×20×20 k-mesh) on 16 vCPUs, summing to 62 s.", "Together these used 51 vCPU-minutes."]}}